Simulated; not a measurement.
{"formula": "Y2WO6", "space_group": "P2_12_12_1", "property": "Seebeck coefficient against doping and temperature", "of": {"carriers": "holes"}, "method": {"name": "Boltzmann equation at a constant relaxation time, on HSE06's bands without spin–orbit coupling, as our own script fitted them to its levels and r²SCAN's", "program": "The DFT code and BoltzTraP2 26.3.1", "known_error": "In our only tests with gaps over 1 eV in r²SCAN, on three oxides and TiCoSb, whose gaps reach 2.2 eV, it fell short of all 14 measured coefficients, typically by a third. Those tests were with spin–orbit coupling. Our checks add no k-points between the lines that a note describes, so a value can occasionally be off by several times what they show, above all where many bands cross near an edge, as in a supercell."}, "notes": ["Each mass is that of one parabolic band with as many holes and the same conductivity or Seebeck coefficient.", "The values without an axis are for grains of all orientations side by side.", "While one sign of carrier conducts, the coefficient depends on how the relaxation time changes with energy, and not on its length. The second set of values has scattering in proportion to the density of states, which in doped crystals missed measurements by more, nearly always falling short, and sometimes had the wrong sign.", "Doping only moves the Fermi level in the static crystal's bands, which is crude at 10²¹ per cm³. Phonon drag and polarons are left out, and whether the crystal can be so doped or so heated isn't calculated.", "The remaining notes are on the crystal's structure and ground state.", "A real form can lie above another if it is made at high pressure or temperature. DFT can also misrank two forms, as r²SCAN puts rutile above anatase, and hcp Co above bcc.", "In a wide-gap oxide of Ti, V, Nb, Ta, Mo or W, the gap in r²SCAN is typically 0 to 15% below the measured edge of absorption, by our tests."], "caution": "Some of these results are doubtful; see the notes after them.", "values": {"net_doping_per_cm3": [1e+18, 1e+19, 1e+20, 1e+21], "seebeck_coefficient_microvolt_per_K": {"300 K": [690, 491, 294, 112], "600 K": [772, 574, 376, 186], "900 K": [820, 622, 424, 230]}, "seebeck_coefficient_with_scattering_by_density_of_states_microvolt_per_K": {"300 K": [662, 464, 266, 71], "600 K": [730, 531, 333, 139], "900 K": [777, 578, 380, 185]}, "seebeck_coefficient_by_axis_microvolt_per_K": {"a": {"300 K": [694, 495, 298, 117], "600 K": [778, 579, 382, 191], "900 K": [823, 624, 426, 231]}, "b": {"300 K": [652, 453, 254, 68], "600 K": [743, 544, 347, 164], "900 K": [811, 612, 415, 227]}, "c": {"300 K": [null, null, null, null], "600 K": [null, null, null, null], "900 K": [null, null, null, null]}}, "conductivity_over_relaxation_time_1e18_per_ohm_m_s": {"300 K": [0.0044, 0.044, 0.43, 3.4], "600 K": [0.0029, 0.029, 0.29, 2.5], "900 K": [0.0021, 0.021, 0.21, 1.9]}, "conductivity_over_relaxation_time_by_axis_1e18_per_ohm_m_s": {"a": {"300 K": [0.0095, 0.095, 0.93, 7.7], "600 K": [0.0066, 0.066, 0.65, 5.8], "900 K": [0.0049, 0.049, 0.49, 4.5]}, "b": {"300 K": [0.0023, 0.023, 0.22, 1.3], "600 K": [0.0011, 0.011, 0.11, 0.87], "900 K": [0.00076, 0.0076, 0.075, 0.66]}, "c": {"300 K": [null, null, null, null], "600 K": [null, null, null, null], "900 K": [null, null, null, null]}}, "fermi_level_below_the_valence_band_top_eV": {"300 K": [-0.16, -0.1, -0.04, 0.04], "600 K": [-0.37, -0.25, -0.13, 0.0], "900 K": [-0.6, -0.42, -0.24, -0.06]}, "conductivity_mass_in_electron_masses": {"300 K": [6.4, 6.4, 6.6, 8.2], "600 K": [9.7, 9.7, 9.8, 11], "900 K": [13, 13, 13, 14]}, "seebeck_mass_in_electron_masses": {"300 K": [4.6, 4.6, 4.5, 4.1], "600 K": [4.3, 4.3, 4.3, 4.3], "900 K": [4.2, 4.2, 4.2, 4.1]}, "highest_power_factor_over_relaxation_time_1e10_W_per_m_K2_s": {"300 K": 5.0, "600 K": 8.8, "900 K": 10}, "doping_at_that_power_factor_per_cm3": {"300 K": 4e+20, "600 K": 1e+21, "900 K": 1e+21}, "seebeck_coefficient_at_that_power_factor_microvolt_per_K": {"300 K": 179, "600 K": 186, "900 K": 230}, "gap_of_these_bands_eV": 4.82}, "structure": {"cell": {"a": 5.231, "b": 8.58, "c": 20.807}, "sites": [["Y", "4a", 0.0083, 0.2478, 0.3006], ["Y", "4a", 0.0397, 0.7447, 0.932], ["Y", "4a", 0.0426, 0.0859, 0.0652], ["Y", "4a", 0.0886, 0.1041, 0.8347], ["W", "4a", 0.0142, 0.4773, 0.811], ["W", "4a", 0.0674, 0.4812, 0.0569], ["O", "4a", 0.1228, 0.8266, 0.6331], ["O", "4a", 0.1025, 0.8171, 0.4014], ["O", "4a", 0.179, 0.6218, 0.753], ["O", "4a", 0.1786, 0.1092, 0.3804], ["O", "4a", 0.1851, 0.0456, 0.502], ["O", "4a", 0.2074, 0.4517, 0.6212], ["O", "4a", 0.2139, 0.3793, 0.5025], ["O", "4a", 0.2081, 0.1263, 0.6407], ["O", "4a", 0.2262, 0.3181, 0.7784], ["O", "4a", 0.2407, 0.3249, 0.016], ["O", "4a", 0.2279, 0.4455, 0.3711], ["O", "4a", 0.2456, 0.0283, 0.2503]], "relaxed_in": "r²SCAN", "starting_structure": "a measured one from the Crystallography Open Database"}, "ground_state": {"method": "r²SCAN", "program": "dft", "energy_above_hull_meV_per_atom": 25, "magnetic_order": "none"}, "notes_on_the_results": {"notes": ["The holes are so heavy that they may hop rather than move in bands, which the calculation assumes.", "The bands are r²SCAN's, corrected by a fit to HSE06's own levels at 29 k-points. Near the edges the fit misses a point that is left out of it by about 3 meV, on average.", "The bands have a gap of 4.82 eV, against a gap of 3.74 eV in r²SCAN.", "These bands leave out spin–orbit coupling, which in so large a cell could need more than the 108 GiB of memory that we gave a run. It would change the coefficient wherever it splits or moves a band's edge. In the DFT code's r²SCAN, the bands have a gap of 3.68 eV with it, and a gap of 3.74 eV without.", "The sums count the calculated bands' states within 1.2 eV of the band edges, with BoltzTraP2's limit on the Fermi function's argument (fd._FD_XMAX) set to 60. For the second set, our script finds the mean squared velocity at each energy in bins of 0.005 meV, on up to eight randomly shifted k-meshes.", "BoltzTraP2 interpolated the bands from 243 k-points that symmetry leaves distinct, and misses further points near the edges by about 1 meV. The crystal's lattice planes lie up to 20.8 Å apart, so each k-point near a band edge was put on a line of 16 across the zone, at right angles to those planes. As a check, the sums were repeated with lines of half as many, and with a Fourier series that is smoother from one line to the next, each time with other random shifts. That changes the given tables of Seebeck coefficients and conductivities by 3% or less, with a coefficient's size taken as at least 86 μV/K and at most 500. Any that it changes by over 5%, or doesn't give, is null, as is an axis's coefficient wherever its conductivity is. So is any mass or power factor that rests on one, or itself changes by over 10%, or whose best doping isn't settled.", "The highest power factor is sought among the dopings of 10¹⁷ to 10²¹ per cm³ that give the coefficient the carriers' own sign, and leave the Fermi level within 0.5 eV of the gap. At 600 and 900 K it is still rising at one of those limits.", "The remaining notes are on the crystal's structure and ground state.", "The crystal lies 25 meV per atom above another structure of this formula, one from the Materials Project in space group P2/c."]}, "run_times": {"this_property": ["r²SCAN single point with band energies, 3 runs (72 atoms, 12 k-points): from 32 s (bands at 4 k-points) to 91 s (bands at 39 k-points) on 16 vCPUs (Intel Xeon), summing to 3.1 min.", "Gaussian-process model of a hybrid's correction to the bands, 3 runs: 1 to 2 s each on 4 vCPUs (AMD EPYC), summing to 5 s.", "HSE06 single point with band energies, 5 runs (72 atoms, 6 k-points, light settings): from 96 s to 2.2 min (both of those: bands at 6 k-points) on 32 vCPUs (Intel Xeon), summing to 8.7 min.", "r²SCAN single point with band energies, 5 runs (72 atoms, 12 k-points, bands at 44 k-points): 93 s to 2.6 min each on 16 vCPUs (Intel Xeon), summing to 10 min.", "BoltzTraP2, band interpolation and Boltzmann transport, 3 runs (72 atoms, 74 bands): from 71 s (135 irreducible k-points) to 2.7 min (243 irreducible k-points) on 4 vCPUs (AMD EPYC), summing to 6.1 min.", "Together these used 8.5 vCPU-hours."]}}